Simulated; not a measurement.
{"formula": "V(C4O4)(OH)·3H2O", "space_group": "P-1", "property": "orbital make-up of the electronic states", "method": {"name": "r²SCAN+U+rVV10 (U = 1 eV on V), with Löwdin's projections of the states", "program": "our DFT code", "known_error": "In our tests on eleven compounds of Cr to Ni, VASP's U, which acts on other orbitals than our DFT code's, gave the d states 1 to 9 points more of the valence edge, in one made the lowest empty state another band's, and moved the d states' centre up by up to 0.4 eV and the anion's p down by up to 0.6 in the five where those were compared, while another choice of orbitals often changes a share by 10 to 60% of itself."}, "notes": ["Our DFT code projects the states on free atoms' orbitals, made orthogonal by Löwdin's method, and our own script averages over energy, so counts and shares are approximate.", "A shell's centre is the mean energy of the middle 80% of its filled states, over all its element's atoms, and its marks are the means around their 10% and 90% points. Its count includes its share of the bonds, so a formally empty shell has one too.", "Energies are from the valence-band top, and states are counted down to −12 eV. A shell may have gaps between its marks, so its centre is a mean and needn't be a level. Weight in a distant band can pull a mark far out, and the centre too.", "The U lowers the filled states of the shell that it acts on and raises the empty ones, so these figures depend on its size.", "The shares of the highest filled and the lowest empty state are means over any states that are degenerate with them. Those within 0.3 eV can differ, since a flatter band nearby can outweigh that state.", "The rest of the states lies in shells that aren't named, such as most elements' outer s, or in no orbital, as between the atoms. Most metals' empty p shells aren't projected on, so their neighbours' counts and shares take in part of that weight.", "The remaining notes are on the crystal's structure and ground state.", "In our tests on oxides, the gap in r²SCAN with a U missed measured ones by 0.5 eV on average, and was about as often too wide as too narrow.", "r²SCAN+U+rVV10 can choose the wrong magnetic order, or give one to a crystal that really has none."], "caution": "Some of these results are doubtful; see the notes after them.", "structure": {"cell": {"a": 7.335, "b": 7.265, "c": 8.183, "alpha": 105.64, "beta": 96.77, "gamma": 112.16}, "sites": [["V", "2i", 0.1948, 0.1942, 0.1061], ["H", "2i", 0.0829, 0.8393, 0.1504], ["H", "2i", 0.1104, 0.4852, 0.78], ["H", "2i", 0.1665, 0.7127, 0.915], ["H", "2i", 0.2867, 0.5538, 0.0495], ["H", "2i", 0.3634, 0.6142, 0.2607], ["H", "2i", 0.4145, 0.7067, 0.7853], ["H", "2i", 0.4724, 0.2268, 0.3685], ["C", "2i", 0.0705, 0.878, 0.644], ["C", "2i", 0.1453, 0.8781, 0.4851], ["C", "2i", 0.2538, 0.0674, 0.7466], ["C", "2i", 0.3272, 0.0743, 0.5896], ["O", "2i", 0.0767, 0.8813, 0.0453], ["O", "2i", 0.0767, 0.7653, 0.3282], ["O", "2i", 0.0935, 0.2346, 0.3291], ["O", "2i", 0.2237, 0.6148, 0.8633], ["O", "2i", 0.2743, 0.5001, 0.1482], ["O", "2i", 0.3254, 0.1894, 0.9032], ["O", "2i", 0.4546, 0.2366, 0.2492], ["O", "2i", 0.4782, 0.204, 0.5612]], "relaxed_in": "r²SCAN+U+rVV10 (U = 1 eV on V)", "starting_structure": "a measured one from the Crystallography Open Database"}, "values": {"filled_shells": {"V 3d": {"electrons_per_atom": 3.1, "centre_eV": -2.29, "lower_mark_eV": -7.0, "upper_mark_eV": -0.2}, "H 1s": {"electrons_per_atom": 0.4, "centre_eV": -8.53, "lower_mark_eV": -9.6, "upper_mark_eV": -5.6}, "C 2p": {"electrons_per_atom": 2.2, "centre_eV": -6.41, "lower_mark_eV": -10.2, "upper_mark_eV": -1.6}, "O 2p": {"electrons_per_atom": 4.9, "centre_eV": -5.1, "lower_mark_eV": -8.9, "upper_mark_eV": -2.1}}, "shares_within_0.3_eV_of_the_valence_band_top_percent": {"V 3d": 50, "O 2p": 37, "C 2p": 9, "H 1s": 1, "the rest": 3}, "shares_within_0.3_eV_of_the_conduction_band_bottom_percent": {"V 3d": 84, "O 2p": 12, "C 2p": 3, "the rest": 1}, "shares_of_the_highest_filled_state_percent": {"V 3d": 45, "O 2p": 41, "C 2p": 11, "H 1s": 1, "the rest": 2}, "shares_of_the_lowest_empty_state_percent": {"V 3d": 86, "O 2p": 9, "C 2p": 4, "the rest": 1}, "other_spins_edge_below_the_valence_band_top_eV": 0.41, "other_spins_edge_above_the_conduction_band_bottom_eV": 0.88, "top_and_bottom_have_opposite_spins": false}, "ground_state": {"method": "r²SCAN+U+rVV10", "program": "our DFT code", "energy_above_hull_meV_per_atom": 134, "magnetic_order": "ferromagnetic", "kind_of_order_is_decided_in_this_method": false}, "notes_on_the_results": {"notes": ["What a shell has below the lowest energy that is counted, as in the 2s bands of N, O and F, is left out, so its count can be short. That limit may run through a band here, so the marks and centres of C 2p may depend on it.", "The remaining notes are on the crystal's structure and ground state.", "Its volume ends 5% smaller than in the measured structure from which it began. The calculation leaves out thermal and zero-point expansion.", "The magnetic order is undecided, since the lowest states are too close to rank with confidence.", "The gap depends on the order: in r²SCAN+U+rVV10 and on the same k-points, another state, with opposed spins and no net moment, has a gap that is 0.06 eV wider.", "The electrons with a U may settle in several states, and this is the lowest that a search found in this cell."]}, "run_times": {"this_property": ["Our DFT code, r²SCAN+U+rVV10 single point with density of states (40 atoms, 4×4×4 k-mesh, 648-point k-mesh for the density of states, spin-polarised): 6.9 min on 16 vCPUs (Intel Xeon)."]}}